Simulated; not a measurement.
{"formula": "MgZr2Ti", "space_group": "P4/mmm", "property": "surface energy and work function", "of": {"face": "(1 0 0)", "termination": "half a plane of MgTi, with 2 Zr at 1.52 Å beneath it as cut"}, "method": {"name": "r²SCAN on a slab", "program": "dft", "known_error": "In our r²SCAN tests, work functions were 0.2 eV too low on average and up to 0.7 (37 faces of 16 crystals), and five elements' mean surface energies within 21% of measurement; compounds' are untested."}, "notes": ["The surface stress is rough: in our test on one face of a metal, it went from 0.8 to 1.9 N/m with the mesh and the thickness.", "The cut leaves half of one plane on each side, and a face that ends in a whole plane can have very different values.", "The slab is bare and stoichiometric. A learned potential (PET-OMat) chose its cut and starting positions, from which r²SCAN relaxed it. A reconstruction may have been missed, and no other thickness was tried."], "values": {"surface_energy_J_per_m2": 1.73, "work_function_eV": 3.59, "tensile_surface_stress_averaged_over_directions_N_per_m": 1.5, "outer_atoms_move_out_from_slab_middle_A": {"Mg": -0.08, "Ti": -0.18}}, "structure": {"cell": {"a": 3.036, "c": 9.397}, "sites": [["Mg", "1a", 0, 0, 0], ["Zr", "2h", 0.5, 0.5, 0.2764], ["Ti", "1b", 0, 0, 0.5]], "relaxed_in": "r²SCAN", "starting_structure": "a calculated one from the Alexandria database", "slab": {"atoms": 40, "thickness_A": 15.2, "surface_cell": {"a": 3.04, "b": 18.79, "gamma": 90.0}}}, "ground_state": {"method": "r²SCAN", "program": "dft", "energy_above_hull_meV_per_atom": 18, "magnetic_order": "none"}, "notes_on_the_results": {"notes": ["The cut breaks 14.0 Mg–Zr (3.37 Å), 14.0 Zr–Ti (3.00 Å), 7.0 Zr–Zr (3.04 Å), 3.5 Mg–Mg (3.04 Å) and 3.5 Ti–Ti (3.04 Å) bonds per nm², for the two new faces together.", "Another cut of this face gives 1.74 J/m², as the mean of its two sides."]}, "run_times": {"this_property": ["The learned potential PET-OMat, first guess at the structure, which DFT may not use (4 atoms): 8 s on 4 vCPUs (AMD EPYC).", "The learned potential PET-OMat, screening and relaxations of candidate slabs, 3 runs (at most 112 atoms): from 32 s (1 face) to 2.7 min (14 faces) on 16 vCPUs (AMD EPYC), summing to 3.9 min.", "r²SCAN relaxation in a fixed cell (8 atoms, 144 k-points, cell with vacuum, 4 steps): 18 s on 4 vCPUs (Intel Xeon).", "r²SCAN relaxation in a fixed cell, 4 runs (cell with vacuum): from 41 s (20 atoms, 48 k-points, 5 steps) to 76 s (40 atoms, 24 k-points, 6 steps) on 16 vCPUs (AMD EPYC), summing to 3.5 min.", "r²SCAN single point, 6 runs: from 12 s (4 atoms, 2,268 k-points) to 72 s (8 atoms, 1,242 k-points) on 4 vCPUs (Intel Xeon), summing to 3.5 min.", "r²SCAN single point, 4 runs (cell with vacuum): from 36 s (20 atoms, 108 k-points) to 70 s (40 atoms, 54 k-points) on 16 vCPUs (AMD EPYC), summing to 3.4 min.", "Together these used 3.1 vCPU-hours.", "These runs were for 5 cuts of its faces together."]}}